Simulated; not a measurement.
{"formula": "Cs2AgCu2Br6", "space_group": "C2/m", "property": "relaxed structure and formation energy", "method": {"name": "r²SCAN+U+rVV10 (U = 3 eV on Cu)", "program": "dft", "known_error": "On oxides, oxysalts and halides of mono- and divalent Cu in our tests, each left out of the fit of its elements' energies, it missed measured formation enthalpies by 0.02 eV per atom on average. Its competing phases and elements may have used any of our builds. Put on one zero, their energies agreed within 0.13 meV per atom in nine of ten, but about one magnetic run in fifty ended in another state."}, "notes": ["The hull is built from a list of measured and predicted phases of these elements, in the same method. Most of those were relaxed by a learned potential and then loosely by DFT, which in a few left the potential's cell as it was.", "The energies of the metals with a U, and of O₂, F₂ and Cl₂, each have a shift that is fitted to measured formation enthalpies.", "The states at the Fermi level are averaged over about 0.1 eV.", "A label such as Br1 counts that element's sites, in the structure's order.", "The formation energy is relative to bcc Cs, fcc Ag, Cu's fitted energy and solid Br₂.", "Our list of phases has no other structure of this formula, so none was compared."], "caution": "Some of these results are doubtful; see the notes after them.", "structure": {"cell": {"a": 14.002, "b": 7.386, "c": 7.489, "beta": 118.88}, "sites": [["Cs", "4i", 0.235, 0, 0.7206], ["Ag", "2a", 0, 0, 0], ["Cu", "4i", 0.4289, 0, 0.3059], ["Br", "4i", 0.2456, 0, 0.2198], ["Br", "8j", 0.0251, 0.2497, 0.2745]], "relaxed_in": "r²SCAN+U+rVV10 (U = 3 eV on Cu)", "before_relaxation": {"source": "a calculated one from the Alexandria database", "space_group": "C2/m", "cell": {"a": 14.237, "b": 7.474, "c": 8.063, "beta": 114.68}, "sites": [["Cs", "4i", 0.2119, 0, 0.6987], ["Ag", "2a", 0, 0, 0], ["Cu", "4i", 0.4332, 0, 0.2453], ["Br", "4i", 0.2599, 0, 0.1913], ["Br", "8j", 0.0382, 0.2482, 0.2685]]}}, "values": {"formation_energy_eV_per_atom": -1.044, "energy_above_hull_meV_per_atom": 37, "band_gap_eV": 0.0, "states_at_fermi_level_per_eV_per_atom": 0.21, "unenhanced_sommerfeld_coefficient_mJ_per_K2_per_mol_of_atoms": 0.5, "density_g_per_cm3": 4.8, "volume_Å3_per_atom": 30.83, "magnetic_order": "none", "dimensions_of_bonding": 3, "is_polar": false, "nearest_neighbours_Å": {"Cu–Br": 2.32, "Ag–Br": 2.66, "Cs–Br": 3.67}, "neighbours": {"Cs": "10 Br at 3.67 to 4.10 Å and 1 Cu at 3.88 Å [2 more Br at 4.57 Å]", "Ag": "6 Br (4 at 2.66 and 2 at 3.01 Å) [AgBr₆ octahedron, uneven bonds, angles 84 to 96°]", "Cu": "3 Br (1 at 2.32 and 2 at 2.37 Å) and 1 Cu at 2.61 Å [CuBr₃, with angles of 103 and 125°]", "Br1": "1 Cu at 2.32 Å, 1 Ag at 3.01 Å (Cu–Br–Ag 165°) and 4 Cs (1 at 3.67, 2 at 3.71 and 1 at 3.82 Å)", "Br2": "1 Cu at 2.37 Å, 1 Ag at 2.66 Å (Cu–Br–Ag 139°) and 3 Cs (1 at 3.70, 1 at 3.82 and 1 at 4.10 Å)"}, "lowest_mixture_of_other_formulas": [{"formula": "CsCu2Br3", "space_group": "Cmcm", "share_of_atoms": 0.545, "formation_energy_eV_per_atom": -1.062, "structure_is_from": "the Materials Project"}, {"formula": "CsAgBr3", "space_group": "Pm-3m", "share_of_atoms": 0.455, "formation_energy_eV_per_atom": -1.103, "structure_is_from": "the Materials Project"}], "energy_above_that_mixture_meV_per_atom": 37}, "notes_on_the_results": {"notes": ["DFT reaches this structure both by itself and after a learned potential has taken the relaxation's first steps. No distortion of lower symmetry was looked for, except any that an order of spins or orbitals brings, so the crystal may be unstable against one.", "The crystal's relaxation moved far from the starting structure.", "Through its 6 Br, Ag shares corners with 6 Cu. Through its 3 Br, Cu shares corners with 3 Ag. That count leaves out Cs.", "No lower state came from starting with parallel or opposed spins.", "Occupations of the d shells' natural orbitals, out of 1 for each spin, with U = 3 eV on Cu: Cu, 1.00 × 2, 0.99, 0.98, 0.95 in both spins.", "Its Fermi level lies about 0.5 eV below a gap of about 1.6 eV, with 1 hole between them for every 11 atoms.", "The crystal comes out as a metal with its U, which suits insulators: a U favours moments, and an order of charges or orbitals that would open a gap can be missed."]}, "run_times": {"relaxation_and_ground_state": ["The learned potential PET-MAD, first guess at the structure, which DFT may not use (11 atoms): 12 s on 4 vCPUs (AMD EPYC).", "r²SCAN+U+rVV10 single point, 4 runs (11 atoms): from 22 s (96 k-points, light settings) to 30 s (100 k-points, light settings) on 4 vCPUs (Intel Xeon), summing to 1.8 min.", "r²SCAN+U+rVV10 single point, 14 runs: from 8 s (11 atoms, 96 k-points, spin-polarised, light settings) to 79 s (22 atoms, 64 k-points, spin-polarised, light settings) on 16 vCPUs, summing to 5.2 min.", "r²SCAN+U+rVV10 relaxation, 4 runs (11 atoms): from 14 s (48 k-points, spin-polarised, 2 steps) to 44 s (48 k-points, spin-polarised, 9 steps) on 16 vCPUs (Intel Xeon), summing to 2.0 min.", "r²SCAN+U+rVV10 single point with band energies (11 atoms, 288 k-points, bands at 220 k-points): 36 s on 16 vCPUs (Intel Xeon).", "Together these used 2.2 vCPU-hours."]}}